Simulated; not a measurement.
{"formula": "Ba2LaNpS6", "space_group": "P2_1/c", "property": "refractive index and optical absorption", "method": {"name": "r²SCAN+rVV10 by independent particles, moved to HSE06's gap, without excitons, local fields, phonons or spin–orbit coupling", "program": "dft", "known_error": "We have no test on magnets, and in our tests on 54 other crystals with direct gaps over 1.2 eV, it missed the refractive index measured below the gap by 3% on average."}, "notes": ["Spin–orbit coupling, which is left out, splits a partly filled f shell, and may change the gap and this spectrum markedly.", "The onsets share the error of HSE06's gap. We have no test on such magnets, and in our tests on four magnetic dioxides of actinides HSE06 missed the measured gap by 0.3 eV on average.", "The remaining notes are on the crystal's structure and ground state.", "A partly filled 5f shell has several states in r²SCAN, and a calculation can end in one that is up to 0.1 eV per atom above the lowest, with another gap and another ranking of the magnetic orders.", "The ground state's moments on neptunium are the spins alone, without the orbital moments that spin–orbit coupling brings. The real moments on neptunium, and their order, may be quite different, or they may vanish.", "r²SCAN puts the filled 5f levels of neptunium too high and the empty ones too low, so the real gap may be much wider than r²SCAN's.", "r²SCAN+rVV10 can choose the wrong magnetic order, or give one to a crystal that really has none."], "caution": "Some of these results are doubtful; see the notes after them.", "structure": {"cell": {"a": 7.263, "b": 7.569, "c": 12.639, "beta": 124.58}, "sites": [["Ba", "4e", 0.2698, 0.0661, 0.7506], ["La", "2a", 0, 0, 0], ["Np", "2d", 0.5, 0, 0.5], ["S", "4e", 0.1632, 0.0278, 0.2619], ["S", "4e", 0.2584, 0.6886, 0.049], ["S", "4e", 0.3656, 0.2121, 0.0528]], "relaxed_in": "r²SCAN+rVV10", "starting_structure": "a calculated one from the Alexandria database"}, "values": {"refractive_index_at_long_wavelengths": 2.45, "electronic_permittivity": 5.98, "refractive_index_at_589_nm": 2.71, "refractive_index_at_589_nm_by_polarisation": {"along b": 2.62, "at 22° from a": 2.7, "at 12° from c": 2.8}, "birefringence_at_long_wavelengths": 0.047, "birefringence_at_589_nm": 0.174, "abbe_number": null, "onset_of_direct_absorption_at_1_per_μm_eV": 1.93, "onset_above_band_gap_eV": 0.09, "onset_of_direct_absorption_at_10_per_μm_eV": 2.49, "direct_absorption_at_589_nm_per_μm": 2.9, "efficiency_of_an_ideal_solar_cell_0.5_μm_thick_by_direct_absorption_percent": 21.4}, "ground_state": {"method": "r²SCAN+rVV10", "program": "dft", "energy_above_hull_meV_per_atom": 77, "magnetic_order": "antiferromagnetic"}, "notes_on_the_results": {"notes": ["Every transition is moved up by 1.01 eV, which makes the least direct gap 1.85 eV, as in HSE06. That is also its band gap, to within 0.02 eV.", "The transition across r²SCAN+rVV10's least direct gap is forbidden or nearly so: its Kane energy 2|p|²/m is under 0.01 eV. The first transition at that point whose mean Kane energy is 1 eV or more lies 2.19 eV higher.", "Some polarisation reaches 1 per μm at 1.90 eV, and at 2.37 eV all of them do, a spread of 0.47 eV. The first polarisation lies along c and the last nearly perpendicular to the bc plane, 88° apart. In between, the strongest absorption falls back to 1.3 per μm, at 2.24 eV.", "Up to 9 eV, the mean ε₂, smoothed by 0.1 eV, has peaks of 3.4 at 2.7 eV and 7.7 at 5.7 eV.", "Light of 589 nm lies above the direct gap, so the index there is the real part of a complex one, which we haven't tested and which can change fast with the wavelength. The mean index rises by 0.1962 from 656 to 486 nm, for an Abbe number of 8.7, which doesn't count, since the crystal absorbs at or near those wavelengths.", "Sunlight (AM1.5G) offers 18.5 mA/cm² above the band gap of 1.84 eV, of which a film 500 nm thick on a mirror, with no reflection at its front, absorbs 15.1. With only the radiative loss of a perfect absorber with that gap, a film's efficiency would be 21.4%. That is as uncertain as the absorption near the edge.", "The shift exceeds the gap that it corrects, so the strength of the absorption near the edge is uncertain. Where that absorption is strong, the index is uncertain too, even at long wavelengths. In a magnet one shift for all transitions is crude, and those within an ion's own shell, which colour many such crystals, are missing. With Np, spin–orbit coupling could lower the edge by anything from almost nothing to about 1.2 eV, and no value from this spectrum is corrected for that. If p, d or f levels of Np form a band edge, spin–orbit coupling mixes them, which can brighten a weak or forbidden transition, though not one that parity forbids, and can shrink the spread between polarisations. r²SCAN+rVV10 misplaces the f levels of La and Np, so the transitions from or to them are unreliable."]}, "run_times": {"this_property": ["HSE06 single point with band energies, 2 runs (40 atoms, 9 k-points, bands at 7 k-points, spin-polarised): 74 to 80 min each on 32 vCPUs (Intel Xeon).", "PBEsol+U single point, 2 runs (40 atoms, 2 k-points, spin-polarised): 41 s to 3.0 min each on 4 vCPUs (Intel Xeon).", "PBEsol+U search for the lowest filling of the orbitals (40 atoms, 2 k-points, spin-polarised, light settings): 9.0 min on 4 vCPUs (Intel Xeon).", "r²SCAN+rVV10 single point with independent-particle optics, 2 runs (40 atoms, 36 k-points, spin-polarised): 7.3 min (1 k-point for the optics, 198 empty bands) and 2.1 h (337 empty bands, k·p interpolation between the k-points) on 16 vCPUs (Intel Xeon).", "Together these used 119 vCPU-hours."]}}